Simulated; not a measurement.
{"formula": "CsCuPuS3", "space_group": "Cmcm", "property": "magnetic ground state among collinear orders", "method": {"name": "r²SCAN+rVV10", "program": "dft", "known_error": "On compounds of Ce, Yb and the actinides in our tests, it told rightly whether a magnet has a net moment or is an antiferromagnet in 29 of 41, and gave moments to 30 of 43 that have no magnetic order."}, "notes": ["The moments are spins alone, and a site's is that within a sphere whose radius is about 0.4 of its atom's shortest bond.", "A label such as S1 counts that element's sites, in the structure's order.", "The values with spin–orbit coupling rest on a further run, with no atom moved and the spins started along c. All the others leave it out. A small change in an actinide's spin doesn't show that the coupling matters little.", "A partly filled 5f shell has several states in r²SCAN, and a calculation can end in one that is up to 0.1 eV per atom above the lowest, with another gap and another ranking of the magnetic orders.", "The moments on plutonium are the spins alone, without the orbital moment, which opposes the spin and is usually as large or larger. The real moments on plutonium, and their order, may be quite different, or they may vanish. With five 5f electrons plutonium's real moment is about 1 μB at most, and with six it is zero, so a larger spin here doesn't mean a larger real moment.", "r²SCAN puts the filled 5f levels of plutonium too high and the empty ones too low, so the real gap may be much wider than r²SCAN's."], "caution": "Some of these results are doubtful; see the notes after them.", "structure": {"cell": {"a": 3.996, "b": 15.064, "c": 10.293}, "sites": [["Cs", "4c", 0, 0.26, 0.25], ["Cu", "4c", 0, 0.5359, 0.25], ["Pu", "4a", 0, 0, 0], ["S", "4c", 0, 0.949, 0.25], ["S", "8f", 0, 0.3865, 0.559]], "relaxed_in": "r²SCAN+rVV10", "starting_structure": "a calculated one from the Alexandria database"}, "values": {"magnetic_order": "ferromagnetic", "kind_of_order_is_decided_in_this_method": false, "net_moment_μB_per_formula_unit": 4.0, "magnetisation_T": 0.3, "site_moments_μB": {"Cu": -0.11, "Pu": 4.1, "S1": -0.08, "S2": -0.08}, "with_spin_orbit": {"sizes_of_spin_moments_μB": {"Pu": 3.89}, "net_spin_moment_μB_per_formula_unit": 3.86}, "without_it_on_the_same_k_points": {"sizes_of_spin_moments_μB": {"Pu": 4.1}, "net_spin_moment_μB_per_formula_unit": 4.0}, "list_of_orders": [{"order": "spins opposed in none of the Pu–Pu pairs at 4.00 Å, none at 5.15 Å and all at 7.79 Å", "energy_meV_per_magnetic_atom": -0.1}, {"order": "parallel spins", "energy_meV_per_magnetic_atom": 0}, {"order": "spins opposed in half of the Pu–Pu pairs at 4.00 Å, none at 5.15 Å and 3/4 at 7.79 Å", "energy_meV_per_magnetic_atom": 8.4}, {"order": "spins opposed in none of the Pu–Pu pairs at 4.00 Å, half at 5.15 Å and all at 7.79 Å", "energy_meV_per_magnetic_atom": 14.8}, {"order": "spins opposed in none of the Pu–Pu pairs at 4.00 Å, all at 5.15 Å and all at 7.79 Å", "energy_meV_per_magnetic_atom": 27}]}, "ground_state": {"method": "r²SCAN+rVV10", "program": "dft", "energy_above_hull_meV_per_atom": 0}, "notes_on_the_results": {"notes": ["By their coarse meshes of k-points, the list's energies can be several meV off.", "The magnetic order is undecided, since the lowest states are too close to rank with confidence. One of them has opposed spins and no net moment, and the values are for another. The pairs that S bridges at over 140° are Pu–S–Pu at 5.15 Å (147°).", "No state is clearly lower than this one, of those found from ten collinear starts. The list's distances and energies, per Pu, are from rougher runs with fewer k-points, on the structure relaxed from parallel spins. With the full k-points, and relaxed only where that promised a gain, the best other state lies 0.1 meV per Pu lower. That is so slight that parallel spins are shown by convention. The list leaves out further states, from +14.9 up."]}}